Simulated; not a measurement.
{"material": "amorphous Sn₅₅Zn₂₁Mg₁₇In₇ oxide", "family": "amorphous oxide semiconductors", "design": {"base": "Sn", "second": "Mg", "second_percent": 17, "third": "Zn", "third_percent": 21, "fourth": "In", "fourth_percent": 7}, "nominal_atomic_percent": {"In": 2.71, "Mg": 6.58, "O": 61.32, "Sn": 21.28, "Zn": 8.12}, "method": "One cell of this glass, which learned potentials quenched from the melt and DFT then relaxed. One cell's values scatter about the glass's. Springs kept the hot anions from pairing. So fast a quench leaves more disorder than a real glass has, and the composition may really crystallise or unmix. VASP then calculated the cells in r²SCAN+rVV10 at one k-point, without spin. A cell counts as relaxed if no force is over 0.15 eV/Å. A learned potential proposes how the ions follow a strain or a field, and directions in which it slides are pinned. That can leave one cell's modulus a fifth too high. The moduli are Voigt's averages, an upper bound. Neighbours are counted within 1.32 times the cation's usual distance to its three nearest anions, and their means are over the cations. The mean bond length averages each kind of bond's median. The formation energy is from the elements' crystals and molecules, whose runs had their own cutoff and k-meshes, with no correction. The electrons' responses are plain r²SCAN's. ε∞ is from our DFT code, by perturbation theory on a 3×3×3 mesh, with the cells as VASP had relaxed them. The ions' part of κ is VASP's, with Born charges from a finite field at one k-point. The spectrum is VASP's, of independent electrons on a 3×3×3 mesh, with the empty bands raised by HSE06's shift. Tauc's line is fitted where α is 30,000 to 200,000 per cm, and no gap is given where it ends well below the cells' lowest transitions. The index is at 633 nm, from our DFT code's ε∞, with that spectrum's dispersion.", "check_against_measurements": {"summary": "Against measurements on dense films and bulk glasses of oxides and oxynitrides, this method's mean error, and its root-mean-square error in a change, were: density 1% low and 5% (45 cases); Young's modulus 18% low and 21% (29 cases); index 1% high and 3% (34 cases); dielectric constant κ 3% low and 37% (76 cases); Tauc gap 13% low and 23% (31 cases, and 1 with no value). Over amorphous materials of all sorts, they were 1% high and 2% for 50 bond lengths, and 1% high and 13% for 53 coordination numbers. No formation energy or thermal conductivity was compared. Those cases had ε∞ from VASP's finite field at one k-point, so the index and κ with our DFT code's ε∞ haven't been compared with measurements.", "properties": {"density": {"bar": "met", "least_change_taken_as_resolved": "12%"}, "Young's modulus": {"bar": "missed, with an error in a change of 21% (23% among films), against a bar of 11% and 64% for predicting no change", "least_change_taken_as_resolved": "26%"}, "refractive index": {"bar": "missed, with an error in a change of 4.1% among films, against a bar of 3.5% and 19% for predicting no change", "least_change_taken_as_resolved": "7%"}, "dielectric constant κ": {"bar": "missed, with an error in a change of 37% (45% among films), against a bar of 15% and 90% for predicting no change", "least_change_taken_as_resolved": "57%"}, "mean bond length": {"bar": "missed, with an error in a change of 2.7% among films, against a bar of 2% and 22% for predicting no change", "least_change_taken_as_resolved": "4%"}, "mean coordination number": {"bar": "missed, with an error in a change of 13% (15% among films), against a bar of 10% and 69% for predicting no change", "least_change_taken_as_resolved": "17%"}}}, "atoms_in_the_cell": {"In": 4, "Mg": 6, "O": 62, "Sn": 21, "Zn": 8}, "density_g_per_cm3": 6.003, "youngs_modulus_gpa": 132.396, "mean_coordination": 5.359, "mean_bond_length_angstrom": 2.056, "formation_energy_ev_per_atom": -1.896, "static_dielectric_constant": 13.137, "refractive_index": 2.053, "bulk_modulus_gpa": 119.149, "shear_modulus_gpa": 50.348, "electronic_dielectric_constant": 4.03, "hse06_gap_between_levels_at_gamma_ev": 2.653, "failures": [], "structure_from_the_learned_potential": {"cubic_cell_side_angstrom": 10.862, "positions_angstrom": {"In": [[1.598, 10.202, 2.888], [9.338, 6.785, 0.192], [8.962, 3.742, 4.759], [1.553, 8.691, 0.115]], "Mg": [[3.949, 8.162, 8.305], [4.652, 10.639, 10.755], [7.167, 1.62, 3.817], [5.839, 6.823, 5.601], [2.006, 2.342, 7.212], [1.557, 5.43, 10.001]], "O": [[9.201, 10.441, 0.461], [6.532, 1.426, 7.205], [7.009, 3.19, 5.027], [0.56, 0.683, 7.335], [2.303, 3.732, 10.728], [9.314, 4.808, 10.392], [1.194, 6.985, 5.158], [9.143, 1.601, 5.41], [7.941, 0.009, 2.751], [5.791, 2.582, 2.639], [3.246, 0.749, 7.125], [7.379, 3.532, 8.657], [9.137, 9.783, 5.628], [2.14, 5.478, 3.084], [2.103, 4.599, 6.132], [5.466, 10.021, 1.767], [5.314, 9.605, 7.934], [5.602, 7.28, 9.159], [10.568, 0.344, 3.247], [2.127, 1.499, 9.407], [3.25, 6.066, 8.954], [1.942, 2.5, 2.518], [4.229, 9.516, 5.529], [5.164, 4.218, 10.695], [3.647, 3.363, 7.956], [3.736, 3.169, 4.332], [7.568, 5.042, 1.715], [8.798, 2.781, 2.839], [5.187, 5.853, 3.731], [10.816, 4.802, 4.452], [3.949, 7.064, 6.4], [3.415, 8.271, 3.52], [8.093, 10.549, 8.388], [6.442, 9.82, 10.3], [8.075, 7.885, 1.568], [10.093, 7.117, 6.974], [1.138, 2.287, 5.343], [9.703, 7.876, 3.862], [5.423, 6.905, 1.394], [0.522, 4.612, 8.375], [10.536, 2.453, 0.727], [6.003, 0.321, 4.788], [9.402, 4.39, 6.728], [3.494, 0.156, 3.339], [2.976, 6.662, 0.607], [6.462, 8.22, 3.994], [3.199, 9.494, 9.856], [7.153, 7.832, 6.812], [10.343, 5.807, 1.795], [1.278, 9.884, 4.924], [9.346, 1.858, 8.977], [5.502, 4.943, 6.387], [1.392, 10.785, 0.927], [8.673, 7.961, 9.457], [1.067, 8.274, 2.142], [2.176, 8.734, 7.497], [0.407, 9.689, 9.357], [0.443, 7.088, 10.149], [3.691, 1.537, 0.724], [5.284, 1.362, 9.606], [7.865, 6.061, 4.66], [7.619, 1.872, 0.411]], "Sn": [[7.266, 1.538, 9.256], [0.029, 0.595, 5.407], [7.004, 6.597, 2.804], [3.913, 2.799, 9.854], [0.398, 6.705, 3.271], [3.731, 5.203, 7.188], [7.379, 9.709, 1.135], [2.56, 8.406, 5.566], [4.721, 6.16, 10.485], [5.062, 9.686, 3.697], [1.568, 1.916, 0.523], [8.72, 7.736, 5.623], [2.008, 10.546, 8.395], [5.043, 0.181, 6.61], [9.302, 1.208, 1.661], [1.806, 3.744, 4.166], [3.716, 6.591, 2.511], [7.001, 8.742, 8.662], [0.288, 5.474, 6.501], [3.932, 1.956, 2.696], [9.433, 3.832, 8.701]], "Zn": [[6.621, 3.461, 1.074], [8.133, 0.383, 6.527], [9.288, 9.731, 3.622], [9.409, 4.136, 1.429], [9.799, 0.016, 9.415], [10.488, 8.049, 8.607], [5.46, 4.06, 4.375], [6.616, 3.451, 6.916]]}}, "structure_relaxed_by_dft": {"cubic_cell_side_angstrom": 10.847, "positions_angstrom": {"In": [[1.593, 10.187, 2.884], [9.323, 6.767, 0.196], [8.942, 3.743, 4.749], [1.552, 8.674, 0.115]], "Mg": [[3.939, 8.146, 8.3], [4.643, 10.619, 10.742], [7.154, 1.623, 3.806], [5.83, 6.815, 5.598], [2.0, 2.337, 7.203], [1.552, 5.426, 9.993]], "O": [[9.19, 10.42, 0.457], [6.513, 1.425, 7.197], [6.996, 3.179, 5.021], [0.551, 0.675, 7.327], [2.303, 3.733, 10.714], [9.289, 4.794, 10.382], [1.196, 6.971, 5.153], [9.129, 1.608, 5.398], [7.92, 0.01, 2.746], [5.783, 2.589, 2.629], [3.235, 0.749, 7.119], [7.36, 3.527, 8.656], [9.121, 9.77, 5.619], [2.154, 5.463, 3.082], [2.101, 4.585, 6.121], [5.456, 9.997, 1.764], [5.301, 9.589, 7.923], [5.599, 7.261, 9.14], [10.551, 0.345, 3.237], [2.121, 1.497, 9.394], [3.245, 6.056, 8.941], [1.935, 2.496, 2.516], [4.224, 9.502, 5.524], [5.154, 4.214, 10.687], [3.645, 3.354, 7.944], [3.731, 3.154, 4.338], [7.566, 5.045, 1.7], [8.78, 2.778, 2.828], [5.177, 5.845, 3.724], [10.8, 4.796, 4.443], [3.934, 7.055, 6.391], [3.414, 8.265, 3.509], [8.087, 10.528, 8.376], [6.431, 9.808, 10.28], [8.066, 7.874, 1.568], [10.083, 7.112, 6.959], [1.129, 2.282, 5.337], [9.689, 7.858, 3.851], [5.421, 6.904, 1.386], [0.52, 4.62, 8.369], [10.521, 2.449, 0.716], [5.999, 0.327, 4.782], [9.388, 4.386, 6.719], [3.491, 0.154, 3.333], [2.968, 6.662, 0.604], [6.46, 8.211, 3.996], [3.201, 9.471, 9.845], [7.14, 7.82, 6.8], [10.347, 5.792, 1.783], [1.281, 9.878, 4.924], [9.338, 1.859, 8.944], [5.499, 4.947, 6.38], [1.393, 10.771, 0.922], [8.654, 7.929, 9.443], [1.066, 8.262, 2.142], [2.168, 8.717, 7.493], [0.406, 9.672, 9.352], [0.44, 7.076, 10.137], [3.688, 1.534, 0.728], [5.273, 1.354, 9.591], [7.857, 6.045, 4.653], [7.605, 1.857, 0.406]], "Sn": [[7.254, 1.524, 9.239], [0.018, 0.59, 5.403], [6.996, 6.586, 2.8], [3.91, 2.793, 9.841], [0.403, 6.692, 3.263], [3.724, 5.194, 7.175], [7.369, 9.693, 1.128], [2.553, 8.397, 5.561], [4.712, 6.153, 10.469], [5.061, 9.675, 3.697], [1.569, 1.915, 0.522], [8.706, 7.728, 5.612], [2.001, 10.528, 8.388], [5.029, 0.18, 6.603], [9.293, 1.201, 1.658], [1.803, 3.733, 4.16], [3.714, 6.589, 2.505], [6.992, 8.724, 8.647], [0.288, 5.464, 6.491], [3.93, 1.95, 2.696], [9.411, 3.833, 8.689]], "Zn": [[6.624, 3.463, 1.059], [8.114, 0.392, 6.511], [9.266, 9.711, 3.607], [9.412, 4.122, 1.432], [9.798, 0.029, 9.395], [10.471, 8.04, 8.593], [5.453, 4.052, 4.367], [6.601, 3.45, 6.907]]}}, "run_times": ["r²SCAN response to a field in our DFT code, 4 runs (98 to 101 atoms): 25 to 34 s each on one H100."]}